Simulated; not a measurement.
{"film": "amorphous Si₃N₄", "guest": "Ca", "method": "Plane-wave PAW DFT in our DFT code, at Γ, in fixed periodic cells with one added atom of the guest. Many starts were proposed by a learned potential, and r²SCAN found every structure here, with a cutoff of 330 eV, coarse grids and a held total spin. Energies are single points at those structures, with a free spin and the program's search for lower electronic states, in r²SCAN, r²SCAN+rVV10 and PBEsol at 570 eV, and in HSE06 and DD-PBE0 at 510 eV. (The cutoffs are smooth, and the program's warnings quote their upper ends, 10% higher.) Another method may prefer another site, spin or path than r²SCAN's. DD-PBE0 is PBE0 with 1/ε∞ of exact exchange, here 0.24. A full shell with a wide gap was tested for a magnetic state only in r²SCAN. There is no spin–orbit coupling, and no thermal or zero-point term. A cell's highest filled and lowest empty Kohn–Sham levels are given where they lie at the guest, shifted for its images, which can put them outside the gap.", "cells": "The film is modelled by 6 periodic cells, with no surface, which were chosen from 32 for a low energy, a wide gap and few dangling bonds. First learned NEP potentials quenched them from the melt at a median rate of about 20 K/ps and a chosen density, with springs against gas molecules, and the learned PET-MAD-S 1.6 annealed those. r²SCAN, in an earlier build of our DFT code, then aged each by keeping whichever of over 100 local disturbances lowered it, and r²SCAN+rVV10 relaxed it to zero stress. This record uses 4 of them.", "check_against_measurements": "We found no measured energy of solution or charge level to check these against. Ten ions' bonds in silica, two silicate glasses and As₂Se₃ were a mean of 3.7% from those in X-ray absorption, and mostly too long, which missed our mark of 3%. The measured ions have compensating charges nearby, which these lack, and six are in a glass of another composition.", "known_errors": "Cells scatter by a median 0.14 eV, and in 10 trials another seed's first search moved the stablest energy by a mean of 0.15 eV (each about 6% of a typical one), and at worst by 0.65 eV. In cells four times as large, 9 energies at charge +1 moved by a mean of 0.02 eV (about 1%), 16 at +2 by 0.10 eV (2%), and 10 at higher charges by 0.25 eV (5%), and at worst by 0.53 eV. About a tenth of charged sites have a potential that is centred away from the guest, and can be further off. VASP's r²SCAN, at the same structures, differed from 21 energies of solution by a mean of 0.04 eV (1.5%). A search twice as hard found a site over 0.1 eV lower for 16 of 81 charges, and ended that much higher for 3. Real films have rarer and deeper sites, and other defects, than a few small cells do, and their density may differ.", "film_alone": {"atoms_in_a_cell": {"N": 64, "Si": 48}, "density_g_per_cm3": 3.08, "r²SCAN_permittivity_at_Γ_as_a_median_of_three_cells": {"static": 8.44, "optical": 4.11}, "gap_at_Γ_eV": {"r²SCAN": 3.44, "r²SCAN+rVV10": 3.4, "PBEsol": 2.91, "HSE06": 4.31, "DD-PBE0": 4.98}, "flaws_summed_over_these_cells": {"N with 4 bonds": 14, "N with 2 bonds": 8, "Si with 5 bonds": 6}}, "definitions": "An energy of solution is that of moving one atom from its own crystal (fcc Ca, relaxed in each semilocal method on a dense mesh), or from the vacuum, to the lowest site found in a cell. Any electrons go to or from the middle of that method's gap. A real contact sets another Fermi level, and each eV higher adds the charge × 1 eV, so a negative energy needn't mean that the metal dissolves. A charge is the whole cell's, and needn't be the guest's oxidation state. Its images are corrected by Kumagai and Oba's scheme. Charges from 0 to +2 were tried. A learned potential relaxed over 100 starts in a cell, in its voids and its bonds, and at each charge r²SCAN relaxed the lowest few and some others. The guest replaces no atom, so a slow reaction with the film could end lower. A charge has values only if r²SCAN leaves no loose electron, hole or spin in the film in at least half of the cells, though the film's own bonds may take up or give a pair of electrons. A level under 0 or over the gap lies in a band. Two of the film's atoms count as bonded up to 0.33 Å over their covalent radii's sum, unless both are Si, Ge, B or P and they share two or more N, O or C neighbours. A bond is listed as broken or made only if their distance also changes by over 0.5 Å, and a metal's contacts with metals, Si or Ge aren't listed.", "stablest_charge_at_mid-gap": {"r²SCAN": "0", "r²SCAN+rVV10": "0", "PBEsol": "0", "HSE06": "0", "DD-PBE0": "0"}, "its_mean_energy_of_solution_eV": {"from_its_crystal": {"r²SCAN": -2.04, "r²SCAN+rVV10": -2.25, "PBEsol": -2.02}, "from_the_free_atom": {"r²SCAN": -4.15, "r²SCAN+rVV10": -4.48, "PBEsol": -4.12, "HSE06": -3.67, "DD-PBE0": -3.68}}, "mean_charge_levels_over_the_valence_edge_eV": {"r²SCAN": {"+2/0": 1.39}, "r²SCAN+rVV10": {"+2/0": 1.39}, "PBEsol": {"+2/0": 1.23}, "HSE06": {"+2/0": 2.01}, "DD-PBE0": {"+2/0": 2.35}}, "methods_agree_on": {"the_stablest_charge": true, "the_sign_from_its_crystal": true, "the_sign_from_the_free_atom": true}, "by_charge": {"0": {"mean_from_its_crystal_eV": {"r²SCAN": -2.04, "r²SCAN+rVV10": -2.25, "PBEsol": -2.02}, "mean_from_the_free_atom_eV": {"r²SCAN": -4.15, "r²SCAN+rVV10": -4.48, "PBEsol": -4.12, "HSE06": -3.67, "DD-PBE0": -3.68}, "r²SCAN_lowest_sites": {"cell 1": {"from_its_crystal_eV": -1.77, "the_same_in_VASP_6.6.1_eV": -1.83, "film's_bonds_changed": {"broken": {"Si–N": 3}, "made": {"Si–N": 2, "Si–Si": 1}}, "neighbours_Å": "N 2.36, N 2.44, N 2.56, N 2.66, N 2.66, N 2.68, N 2.78", "cell's_moment_μB": 0, "atoms_within_3.6_Å_of_the_guest_xyz": "N 0.56 -1.40 1.82; N -1.29 -1.90 -0.82; N -2.52 0.44 -0.19; N 2.33 -1.19 -0.45; N -0.52 1.91 -1.78; N 1.97 1.80 -0.32; N 1.12 1.27 2.20; Si -2.37 -0.80 -1.48; Si -2.06 2.00 -0.90; Si 1.83 -2.30 0.75; Si 3.13 0.41 -0.33; Si 1.40 -0.31 2.88; Si 0.95 2.76 -1.41; Si -0.94 -1.94 2.54; N -2.17 -0.77 2.46; Si 2.43 2.04 1.41; N -1.74 2.97 0.47; N -1.98 0.13 -2.89; Si -3.21 0.17 1.42"}, "cell 2": {"from_its_crystal_eV": -1.42, "film's_bonds_changed": {"broken": {"Si–N": 6}, "made": {"Si–N": 4, "Si–Si": 1}}, "neighbours_Å": "N 2.23, N 2.40, N 2.43, N 2.45, N 2.67, N 2.91", "cell's_moment_μB": 0, "atoms_within_3.6_Å_of_the_guest_xyz": "N -0.78 1.30 1.64; N 1.02 -2.13 -0.43; N -1.84 -1.09 1.15; N 1.25 0.10 -2.11; N 2.31 1.33 0.16; Si -2.28 0.52 1.55; N -0.57 2.61 -1.16; Si 1.99 -1.44 -1.57; Si 2.32 1.41 -1.64; N -1.49 -0.74 -2.73; Si -0.21 -3.24 -0.07; Si 0.01 0.03 -3.34; N -3.11 1.30 0.19; N -1.75 -2.79 -0.84; N 0.48 -1.91 2.78; Si -2.31 2.32 -1.01; Si -1.03 -2.67 1.98; Si 3.55 0.00 0.49"}, "cell 3": {"from_its_crystal_eV": -2.46, "film's_bonds_changed": {"broken": {"Si–N": 1}, "made": {"Si–Si": 1}}, "neighbours_Å": "N 2.39, N 2.49, N 2.63, N 2.64, N 2.75, N 2.83, Si 3.29", "guest's_Bader_charge_e": 1.58, "cell's_moment_μB": 0, "atoms_within_3.6_Å_of_the_guest_xyz": "N -0.70 -0.66 -2.19; N 1.36 -1.61 1.32; N -0.84 -0.36 2.46; N -2.26 -1.36 -0.07; N -1.15 1.63 -1.89; N 1.68 1.24 -1.91; Si 0.26 0.83 -2.81; Si 0.10 -1.84 2.37; N 0.67 3.06 0.32; N 3.03 1.02 0.24; Si 0.10 1.12 3.03; Si -2.10 0.29 -2.49; Si 2.12 2.32 0.98; Si -0.21 -2.27 -2.49; N 1.73 1.51 2.47; N 1.38 -2.41 -1.98; Si -1.83 -2.92 -0.13; N -3.15 0.74 1.25; Si -3.52 -0.28 -0.13; Si 3.19 0.60 -1.41"}, "cell 4": {"from_its_crystal_eV": -2.51, "film's_bonds_changed": {"broken": {"Si–N": 2}, "made": {"Si–N": 1, "Si–Si": 1}}, "neighbours_Å": "N 2.21, N 2.44, N 2.55, N 2.62, N 2.71", "guest's_Bader_charge_e": 1.56, "cell's_moment_μB": 0, "atoms_within_3.6_Å_of_the_guest_xyz": "N 0.47 -1.11 1.85; N 0.72 1.33 -1.92; N -0.88 1.83 1.54; N 2.19 1.41 0.30; N 1.65 -2.10 -0.44; Si 0.96 -2.52 1.10; Si 1.50 2.56 -0.81; Si -2.23 2.10 0.45; N -1.61 2.45 -1.08; N -3.12 0.59 0.41; Si 1.77 0.22 -2.82; Si -0.77 2.05 -2.53; Si 0.94 -2.59 -1.96; N -0.71 -2.73 -1.87; Si -1.24 1.02 3.07; Si 1.33 -0.57 3.17"}}}, "+2": {"mean_from_its_crystal_eV": {"r²SCAN": -1.39, "r²SCAN+rVV10": -1.63, "PBEsol": -1.56}, "mean_from_the_free_atom_eV": {"r²SCAN": -3.49, "r²SCAN+rVV10": -3.86, "PBEsol": -3.67, "HSE06": -3.38, "DD-PBE0": -3.39}, "r²SCAN_lowest_sites": {"cell 1": {"from_its_crystal_eV": -0.94, "the_same_in_VASP_6.6.1_eV": -0.91, "charge_correction_in_that_eV": 0.93, "film's_bonds_changed": "none", "neighbours_Å": "N 2.40, N 2.60, N 2.63, N 2.70, N 2.77, N 2.79, N 3.06", "guest's_Bader_charge_e": 1.6, "cell's_moment_μB": 0, "atoms_within_3.6_Å_of_the_guest_xyz": "N 1.55 1.65 -0.78; N -1.40 2.05 -0.77; N 2.11 -1.35 0.82; N 0.43 2.07 1.68; N -0.36 0.63 -2.67; N -1.62 -2.17 -0.67; Si 1.24 1.26 -2.49; N -0.26 -2.43 1.84; Si -2.67 1.56 0.19; N 0.75 -0.26 3.03; Si 1.25 -1.77 2.35; Si 1.24 2.96 0.39; Si -0.53 -3.21 0.33; N -3.38 -0.05 -0.10; Si 1.50 1.28 2.86; Si -1.71 1.76 -2.53; Si 2.43 -2.54 -0.46; Si -3.07 -1.79 0.27"}, "cell 2": {"from_its_crystal_eV": -1.15, "charge_correction_in_that_eV": 0.53, "film's_bonds_changed": {"broken": {"Si–N": 3}, "made": {"Si–N": 3}}, "neighbours_Å": "N 2.15, N 2.21, N 2.44, N 2.57, N 2.67, N 2.84, N 2.95", "guest's_Bader_charge_e": 1.51, "cell's_moment_μB": 0, "atoms_within_3.6_Å_of_the_guest_xyz": "N -0.31 -1.52 1.49; N 0.10 -0.06 -2.20; N 1.00 2.05 0.85; N 2.55 -0.33 0.10; N -1.40 0.81 2.12; N -1.34 -2.18 -1.23; Si -1.36 -0.83 -2.38; Si -0.11 1.91 2.21; N -2.25 1.91 -0.13; Si -1.64 -0.87 2.34; Si 1.08 1.18 -2.55; Si 2.60 1.31 0.78; Si -2.91 0.99 1.22; N 0.94 2.74 -1.79; Si -0.35 -3.20 1.14; N -3.12 -0.68 1.50; Si 0.06 -3.20 -1.61; Si 0.79 3.49 -0.26"}, "cell 3": {"from_its_crystal_eV": -1.65, "charge_correction_in_that_eV": 0.93, "film's_bonds_changed": "none", "neighbours_Å": "N 2.26, N 2.46, N 2.56, N 2.69, N 2.89, Si 3.21", "guest's_Bader_charge_e": 1.57, "cell's_moment_μB": 0, "atoms_within_3.6_Å_of_the_guest_xyz": "N 1.16 -1.54 1.18; N -0.88 -0.41 -2.27; N -1.02 -0.25 2.34; N -2.38 -1.24 -0.21; Si -0.11 -1.76 2.23; N 1.58 1.33 -2.01; Si 0.28 0.75 -2.85; N 2.92 1.12 0.08; Si -0.12 1.25 2.91; N 1.51 1.61 2.30; Si 1.96 2.41 0.80; N 0.55 3.17 0.09; N 1.19 -2.24 -2.14; Si -0.41 -2.09 -2.64; Si -2.00 -2.82 -0.29; N -0.92 -3.19 1.29; Si 3.13 0.69 -1.57; N -1.14 2.47 2.34"}, "cell 4": {"from_its_crystal_eV": -1.81, "charge_correction_in_that_eV": 0.86, "film's_bonds_changed": {"broken": {"Si–N": 1}, "made": {"Si–N": 1}}, "neighbours_Å": "N 2.19, N 2.42, N 2.58, N 2.59, N 2.63", "guest's_Bader_charge_e": 1.56, "cell's_moment_μB": 0, "atoms_within_3.6_Å_of_the_guest_xyz": "N 0.43 -1.10 1.85; N 0.61 1.35 -1.92; N 2.14 1.41 0.28; N -1.02 1.82 1.54; N 1.50 -2.12 -0.46; Si 0.84 -2.53 1.10; Si 1.42 2.56 -0.83; Si -2.38 1.98 0.47; N -1.78 2.43 -1.03; Si 1.63 0.19 -2.81; N -3.23 0.47 0.38; Si -0.91 2.04 -2.50; Si 0.79 -2.65 -1.96; Si 1.30 -0.53 3.15; Si -1.33 0.97 3.06; N 0.99 -1.42 -3.10; N -0.85 -2.91 -1.89"}}}}, "charges_with_no_value": {"+1": "In r²SCAN much of the spin lies in the film, away from the guest, in most or all of the cells."}, "doubts": ["Some of these results are doubtful; see the notes after them."], "notes_on_the_results": {"doubts": ["No lower charge than the stablest was tried.", "At charge 0 in cell 1, the guest binds to or undoes a flaw of the cell's own (N with 2 bonds, N with 4 bonds), which may hold some of the charge, and may be rarer in a real film.", "At charge 0 in cell 2, the guest binds to or undoes a flaw of the cell's own (N with 4 bonds, Si with 5 bonds), which may hold some of the charge, and may be rarer in a real film.", "At charge 0 in cell 3, the guest binds to or undoes a flaw of the cell's own (N with 2 bonds, N with 4 bonds), which may hold some of the charge, and may be rarer in a real film.", "At charge 0 in cell 4, the guest binds to or undoes a flaw of the cell's own (N with 2 bonds, N with 4 bonds), which may hold some of the charge, and may be rarer in a real film.", "At charge +2 in cell 2, the guest binds to or undoes a flaw of the cell's own (N with 2 bonds, N with 4 bonds), which may hold some of the charge, and may be rarer in a real film.", "At charge +2 in cell 3, the guest binds to or undoes a flaw of the cell's own (N with 2 bonds), which may hold some of the charge, and may be rarer in a real film.", "At charge +2 in cell 4, the guest binds to or undoes a flaw of the cell's own (N with 2 bonds), which may hold some of the charge, and may be rarer in a real film."]}, "run_times": ["relaxations with a learned potential, and not DFT, 24 runs (113 atoms): 4 to 34 s each on one shared H100.", "relaxations at each charge, in r²SCAN at the searches' cutoff, in our DFT code, 4 runs (113 atoms): 440 to 705 s each on 8 vCPUs (AMD EPYC).", "single points in r²SCAN, then r²SCAN+rVV10, then PBEsol, with the search for lower states, in our DFT code, 12 runs (112 to 113 atoms): 47 to 137 s each on 8 vCPUs (AMD EPYC, Intel Xeon).", "single points in HSE06, then DD-PBE0, with the search for lower states, in our DFT code, 8 runs (112 to 113 atoms): 11 to 22 s each on one H200.", "relaxations of the film with the guest taken out, in r²SCAN at the searches' cutoff, in our DFT code, 4 runs (112 atoms): 85 to 157 s each on 4 vCPUs (AMD EPYC).", "single points in r²SCAN, with the search for lower states, in our DFT code, 3 runs (112 atoms): 47 to 106 s each on 8 vCPUs (AMD EPYC, AMD EPYC 9755).", "relaxations at each charge, in r²SCAN at the searches' cutoff, in our DFT code, 2 runs (113 atoms): 45 to 58 s each on 4 vCPUs (AMD EPYC).", "single points in HSE06, then DD-PBE0, with the search for lower states, in our DFT code (113 atoms): 13 s on one H100.", "single points in HSE06, then DD-PBE0, with the search for lower states, in our DFT code, 3 runs (113 atoms): 325 to 822 s each on 16 vCPUs (Intel Xeon).", "the free atom in r²SCAN, in our DFT code (1 atoms): 54 s on 8 vCPUs (AMD EPYC).", "the free atom in r²SCAN+rVV10, in our DFT code (1 atoms): 56 s on 8 vCPUs (AMD EPYC).", "the free atom in PBEsol, in our DFT code (1 atoms): 7 s on 8 vCPUs (AMD EPYC).", "the free atom in HSE06, in our DFT code (1 atoms): 33 s on 8 vCPUs (AMD EPYC).", "the free atom in DD-PBE0, in our DFT code (1 atoms): 71 s on 8 vCPUs (AMD EPYC).", "the guest's own crystal, relaxed in r²SCAN, in our DFT code (1 atoms): 35 s on 8 vCPUs (AMD EPYC).", "the guest's own crystal, relaxed in r²SCAN+rVV10, in our DFT code (1 atoms): 47 s on 8 vCPUs (AMD EPYC).", "the guest's own crystal, relaxed in PBEsol, in our DFT code (1 atoms): 14 s on 8 vCPUs (AMD EPYC)."]}